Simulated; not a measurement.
{"material": "amorphous La₀.₈Hf₀.₂O₁.₃₇N₀.₁₅ on Si", "family": "amorphous insulators on silicon, germanium and other cubic channels", "design": {"channel": "Si", "host": "La", "guest": "Hf", "share": 0.2, "nitrogen": 0.1}, "what": "one periodic stack of amorphous La₀.₈Hf₀.₂O₁.₃₇N₀.₁₅ and Si(001), with two interfaces", "formula": "Hf8La32N8O68Si88", "method": "A stack is periodic, with two abrupt interfaces on Si(001), and has no native oxide, interlayer, hydrogen or fixed charge. The insulator has just enough extra anions to take the electrons of the faces' cut bonds. The insulator was melted and quenched between the faces by the learned potential PET-MAD, with every mass set to 25 u, under restraints that keep the channel whole, its back bonds free of anions, the anions apart and the film unpolarised. Then r²SCAN relaxed it for up to about eight steps at one k-point, with the channel's inner planes held, and lined up the two sides by the potentials at their atoms. The insulator's edges are medians over 6 cells of the glass alone, which PET-MAD quenched and r²SCAN relaxed. They are from PBE0 with 1/ε∞ of exact exchange, in one snapshot of PET-MAD's zero-point and 300 K vibrations. The channel's edges are HSE06's at r²SCAN's lattice, with the valence edge raised as spin–orbit coupling raises r²SCAN's. The code is our DFT code, but for the channel's lattice and spin–orbit shift and the glass's ε∞, which are VASP's.", "check_against_measurements": {"summary": "This method failed its check, against internal photoemission from one group on 12 channels and photoemission from seven groups on silicon. Between channels, a change in the insulator's conduction edge over the channel's valence edge was 0.68 eV off (root mean square), where 0.5 was allowed and predicting no change gives 0.70. A change of insulator was 0.69 eV off for electrons, against 0.64, and 0.87 for holes, against 0.92. Without silica, both were about twice as far off as predicting no change. Against internal photoemission, the conduction edges of insulators other than silica lay 0.5 eV too low on silicon, on average, and 0.5 eV too high on germanium. Barriers for holes were 0.7 eV too high on average, and Al₂O₃'s and HfO₂'s on silicon 0.9 to 2.3 eV too high. Nine of the alloy channels weren't compared, SiGe among them. The channel's gap, which the barrier for electrons subtracts, is unchecked, as are the density, the permittivity and the bonds.", "properties": {}}, "caveats": ["The potential feels no long-range field, and it sets where the ions near the interface end up, and so the interface's dipole. Melting eight pairs again in r²SCAN moved their mean barriers by up to 0.7 eV, and the standard errors leave that out.", "A stack has a gap if r²SCAN gives it over 0.3 eV at its one k-point. The others are averaged in, and the mean is unsound if they are the majority.", "By our own rule, a cell is partly crystallised if its cations' strongest Bragg peak is over half a perfect crystal's. Glassy ones have 0.15 to 0.4 of it, and some lie between.", "The hybrid's gaps of these glasses can miss those of real films by about 2 eV either way. Silica's is 9.9 eV against a measured 8.9 (Afanas'ev and Stesmans, 2000)."], "against_photoemission": "This very pair wasn't compared. In the check's AlLaO₃ on Si, the insulator's conduction edge over the channel's valence edge is within 0.1 eV of one group's measured value, and the barrier for holes is 0.36 eV above what follows from that group's gap of the insulator. In the check's LaLuO₃ on Si, the insulator's conduction edge over the channel's valence edge is 0.12 eV below one group's measured value, and the barrier for holes is 0.21 eV above what follows from that group's gap of the insulator. In the check's LaScO₃ on Si, the insulator's conduction edge over the channel's valence edge is 0.18 eV below one group's measured value, and the barrier for holes is within 0.1 eV of what follows from that group's gap of the insulator. Nitrogen moves the valence edge, and this design may miss by another amount.", "this_stack": {"electron_barrier_ev": 1.167, "hole_barrier_ev": 1.799, "r2scan_gap_at_one_k_point_ev": 1.089}, "mean_of_all_stacks": {"electron_barrier_ev": 1.389, "hole_barrier_ev": 1.575, "percent_with_a_gap": 70.0}, "partly_crystallised": false, "strongest_bragg_peak_of_the_cations": 0.343, "mean_atom_of_the_channel_faces": {"bonds_to_insulator_anions": 2.0, "bonds_to_insulator_cations": 0.0, "bonds_along_the_face": 0.0, "share_with_under_four_bonds": 0.0}, "largest_force_left_ev_angstrom": 0.04, "quench_ps": 13.8, "structure_from_learned_potential": {"lattice_angstrom": [[10.88, 0.0, 0.0], [0.0, 10.88, 0.0], [0.0, 0.0, 31.34]], "sites_fractional": [["Si", 0.9827, 0.9813, 0.4357], ["Si", 0.2685, 0.267, 0.4383], ["Si", 0.0185, 0.512, 0.4331], ["Si", 0.2285, 0.7239, 0.4363], ["Si", 0.5191, 0.0175, 0.4402], ["Si", 0.7234, 0.2213, 0.4349], ["Si", 0.4817, 0.4701, 0.439], ["Si", 0.7635, 0.7769, 0.4339], ["Si", 0.1297, 0.3715, 0.3916], ["Si", 0.3768, 0.123, 0.3949], ["Si", 0.1269, 0.8728, 0.3932], ["Si", 0.377, 0.6186, 0.3945], ["Si", 0.6195, 0.367, 0.392], ["Si", 0.874, 0.123, 0.3922], ["Si", 0.6205, 0.881, 0.3916], ["Si", 0.8701, 0.6233, 0.3929], ["Si", 0.0, 0.2487, 0.3486], ["Si", 0.2508, 0.0008, 0.3495], ["Si", 0.9986, 0.7491, 0.3485], ["Si", 0.2513, 0.5, 0.3479], ["Si", 0.4956, 0.2463, 0.3477], ["Si", 0.7499, 0.9996, 0.3473], ["Si", 0.4989, 0.7482, 0.3493], ["Si", 0.7457, 0.4972, 0.349], ["Si", 0.125, 0.125, 0.3038], ["Si", 0.375, 0.375, 0.3038], ["Si", 0.125, 0.625, 0.3038], ["Si", 0.375, 0.875, 0.3038], ["Si", 0.625, 0.125, 0.3038], ["Si", 0.875, 0.375, 0.3038], ["Si", 0.625, 0.625, 0.3038], ["Si", 0.875, 0.875, 0.3038], ["Si", 0.0, 0.0, 0.2604], ["Si", 0.25, 0.25, 0.2604], ["Si", 0.0, 0.5, 0.2604], ["Si", 0.25, 0.75, 0.2604], ["Si", 0.5, 0.0, 0.2604], ["Si", 0.75, 0.25, 0.2604], ["Si", 0.5, 0.5, 0.2604], ["Si", 0.75, 0.75, 0.2604], ["Si", 0.125, 0.375, 0.217], ["Si", 0.375, 0.125, 0.217], ["Si", 0.125, 0.875, 0.217], ["Si", 0.375, 0.625, 0.217], ["Si", 0.625, 0.375, 0.217], ["Si", 0.875, 0.125, 0.217], ["Si", 0.625, 0.875, 0.217], ["Si", 0.875, 0.625, 0.217], ["Si", 0.0, 0.25, 0.1736], ["Si", 0.25, 0.0, 0.1736], ["Si", 0.0, 0.75, 0.1736], ["Si", 0.25, 0.5, 0.1736], ["Si", 0.5, 0.25, 0.1736], ["Si", 0.75, 0.0, 0.1736], ["Si", 0.5, 0.75, 0.1736], ["Si", 0.75, 0.5, 0.1736], ["Si", 0.125, 0.125, 0.1302], ["Si", 0.375, 0.375, 0.1302], ["Si", 0.125, 0.625, 0.1302], ["Si", 0.375, 0.875, 0.1302], ["Si", 0.625, 0.125, 0.1302], ["Si", 0.875, 0.375, 0.1302], ["Si", 0.625, 0.625, 0.1302], ["Si", 0.875, 0.875, 0.1302], ["Si", 0.998, 0.0033, 0.085], ["Si", 0.2486, 0.2526, 0.0849], ["Si", 0.9971, 0.5054, 0.0864], ["Si", 0.2558, 0.7464, 0.0876], ["Si", 0.4969, 0.0031, 0.087], ["Si", 0.7555, 0.2463, 0.0864], ["Si", 0.4999, 0.501, 0.0854], ["Si", 0.7484, 0.753, 0.0849], ["Si", 0.1203, 0.3819, 0.0424], ["Si", 0.3785, 0.1293, 0.0416], ["Si", 0.1382, 0.8805, 0.0471], ["Si", 0.3797, 0.6297, 0.04], ["Si", 0.6326, 0.3755, 0.0448], ["Si", 0.8788, 0.1296, 0.0377], ["Si", 0.6209, 0.8825, 0.0425], ["Si", 0.8799, 0.6355, 0.0402], ["Si", 0.9839, 0.2816, 0.9941], ["Si", 0.2732, 0.981, 1.0], ["Si", 0.0355, 0.7527, 0.0009], ["Si", 0.2233, 0.529, 0.0001], ["Si", 0.524, 0.2407, 0.0002], ["Si", 0.7214, 0.0274, 0.9983], ["Si", 0.4795, 0.783, 0.9963], ["Si", 0.7709, 0.4824, 0.0005], ["O", 0.094, 0.3795, 0.5523], ["La", 0.2407, 0.966, 0.5205], ["La", 0.6145, 0.729, 0.8259], ["La", 0.9359, 0.7882, 0.833], ["La", 0.9331, 0.4237, 0.6113], ["O", 0.8007, 0.3717, 0.5567], ["O", 0.4656, 0.3138, 0.9601], ["O", 0.2652, 0.4735, 0.9541], ["O", 0.6068, 0.5101, 0.8639], ["O", 0.0989, 0.5773, 0.6145], ["O", 0.2068, 0.2176, 0.4829], ["La", 0.8773, 0.872, 0.5296], ["O", 0.1804, 0.0963, 0.8733], ["O", 0.2816, 0.0578, 0.6649], ["La", 0.1363, 0.5754, 0.8944], ["Hf", 0.1992, 0.9064, 0.6926], ["La", 0.5654, 0.8674, 0.7172], ["O", 0.0828, 0.8392, 0.5555], ["O", 0.268, 0.6035, 0.7452], ["La", 0.175, 0.5183, 0.6818], ["O", 0.2986, 0.9159, 0.7446], ["O", 0.5345, 0.7317, 0.9499], ["O", 0.752, 0.9595, 0.9536], ["O", 0.1957, 0.0452, 0.9611], ["N", 0.4271, 0.1432, 0.7979], ["La", 0.7743, 0.528, 0.5074], ["O", 0.947, 0.9908, 0.876], ["O", 0.0498, 0.2501, 0.9498], ["O", 0.8068, 0.0733, 0.5469], ["O", 0.1308, 0.2322, 0.7724], ["O", 0.2667, 0.7598, 0.4854], ["La", 0.4405, 0.0379, 0.6081], ["O", 0.9647, 0.192, 0.6055], ["La", 0.4018, 0.662, 0.6134], ["O", 0.9577, 0.9597, 0.7814], ["N", 0.5962, 0.6865, 0.578], ["O", 0.3716, 0.3721, 0.4573], ["O", 0.3622, 0.6409, 0.8886], ["O", 0.7141, 0.7433, 0.4822], ["O", 0.8321, 0.8646, 0.6056], ["La", 0.0131, 0.7624, 0.6243], ["O", 0.0277, 0.3915, 0.8495], ["La", 0.3003, 0.3233, 0.5435], ["Hf", 0.361, 0.8107, 0.9089], ["La", 0.1215, 0.6026, 0.5324], ["N", 0.1825, 0.8263, 0.8897], ["O", 0.8539, 0.2652, 0.7853], ["O", 0.9122, 0.646, 0.5454], ["La", 0.7906, 0.071, 0.6269], ["O", 0.6214, 0.1348, 0.9815], ["N", 0.4501, 0.8977, 0.8613], ["La", 0.67, 0.1375, 0.7718], ["La", 0.1621, 0.4429, 0.7931], ["O", 0.3009, 0.3871, 0.8681], ["O", 0.7789, 0.8073, 0.709], ["La", 0.497, 0.5163, 0.9287], ["N", 0.6236, 0.1208, 0.4581], ["N", 0.1352, 0.3075, 0.667], ["O", 0.9753, 0.4621, 0.4796], ["O", 0.5634, 0.6876, 0.6744], ["La", 0.7893, 0.7424, 0.938], ["La", 0.6472, 0.2055, 0.5326], ["Hf", 0.692, 0.7464, 0.6287], ["La", 0.9979, 0.1631, 0.8288], ["N", 0.368, 0.8769, 0.9757], ["O", 0.8778, 0.8728, 0.4475], ["O", 0.219, 0.1284, 0.5787], ["O", 0.3798, 0.8659, 0.5659], ["O", 0.7858, 0.2928, 0.4759], ["O", 0.4854, 0.7026, 0.7657], ["O", 0.0459, 0.8011, 0.7066], ["La", 0.482, 0.3297, 0.8359], ["O", 0.4525, 0.9408, 0.4786], ["O", 0.1204, 0.6194, 0.4483], ["O", 0.1243, 0.6381, 0.9827], ["O", 0.1245, 0.6452, 0.8232], ["O", 0.9213, 0.6316, 0.8903], ["O", 0.8108, 0.0807, 0.7091], ["La", 0.9718, 0.2363, 0.5187], ["O", 0.6251, 0.4734, 0.7291], ["O", 0.6183, 0.1845, 0.6126], ["O", 0.7046, 0.541, 0.9589], ["O", 0.6482, 0.9287, 0.7814], ["Hf", 0.3521, 0.0537, 0.8468], ["O", 0.549, 0.5254, 0.4811], ["La", 0.6432, 0.0335, 0.8897], ["O", 0.8366, 0.6279, 0.6444], ["Hf", 0.0869, 0.9627, 0.9143], ["O", 0.2527, 0.7805, 0.6532], ["O", 0.3888, 0.4005, 0.7682], ["O", 0.3279, 0.5504, 0.5547], ["Hf", 0.9102, 0.9286, 0.7223], ["O", 0.0232, 0.0212, 0.4844], ["La", 0.6066, 0.344, 0.6661], ["La", 0.4921, 0.737, 0.5115], ["O", 0.4345, 0.1548, 0.8888], ["O", 0.5382, 0.1936, 0.71], ["La", 0.815, 0.5867, 0.7243], ["O", 0.6068, 0.9211, 0.6426], ["O", 0.8141, 0.3561, 0.6715], ["O", 0.874, 0.3827, 0.9844], ["O", 0.398, 0.4861, 0.6737], ["Hf", 0.454, 0.5425, 0.7319], ["La", 0.9594, 0.2645, 0.7189], ["La", 0.2596, 0.2551, 0.9272], ["O", 0.0396, 0.0203, 0.6757], ["Hf", 0.1258, 0.1522, 0.6337], ["O", 0.9933, 0.8338, 0.9591], ["La", 0.3337, 0.194, 0.7348], ["La", 0.2836, 0.7574, 0.7951], ["N", 0.8037, 0.6377, 0.8017], ["La", 0.8248, 0.4652, 0.8452], ["O", 0.7363, 0.8297, 0.8747], ["O", 0.0139, 0.4766, 0.7327], ["O", 0.4431, 0.1673, 0.5478], ["O", 0.6745, 0.1938, 0.8473]]}, "structure_after_r2scan": {"lattice_angstrom": [[10.88, 0.0, 0.0], [0.0, 10.88, 0.0], [0.0, 0.0, 31.34]], "sites_fractional": [["Si", 0.9808, 0.9795, 0.4341], ["Si", 0.2648, 0.2672, 0.4358], ["Si", 0.014, 0.5129, 0.4312], ["Si", 0.2269, 0.7212, 0.4344], ["Si", 0.5156, 0.0175, 0.4383], ["Si", 0.7208, 0.2214, 0.4336], ["Si", 0.4785, 0.4692, 0.4369], ["Si", 0.7626, 0.7747, 0.4316], ["Si", 0.1259, 0.3724, 0.3904], ["Si", 0.3742, 0.1231, 0.3937], ["Si", 0.127, 0.8731, 0.3924], ["Si", 0.3758, 0.6183, 0.393], ["Si", 0.6186, 0.3671, 0.3911], ["Si", 0.8729, 0.1235, 0.3917], ["Si", 0.6189, 0.8809, 0.3907], ["Si", 0.8679, 0.6227, 0.391], ["Si", 0.9987, 0.2476, 0.3477], ["Si", 0.2502, 0.0005, 0.3485], ["Si", 0.9984, 0.7491, 0.3478], ["Si", 0.2501, 0.4991, 0.347], ["Si", 0.495, 0.2458, 0.347], ["Si", 0.7496, 0.9991, 0.3469], ["Si", 0.4987, 0.7479, 0.3484], ["Si", 0.7442, 0.4959, 0.3479], ["Si", 0.125, 0.125, 0.3038], ["Si", 0.375, 0.375, 0.3038], ["Si", 0.125, 0.625, 0.3038], ["Si", 0.375, 0.875, 0.3038], ["Si", 0.625, 0.125, 0.3038], ["Si", 0.875, 0.375, 0.3038], ["Si", 0.625, 0.625, 0.3038], ["Si", 0.875, 0.875, 0.3038], ["Si", 0.0, 0.0, 0.2604], ["Si", 0.25, 0.25, 0.2604], ["Si", 0.0, 0.5, 0.2604], ["Si", 0.25, 0.75, 0.2604], ["Si", 0.5, 0.0, 0.2604], ["Si", 0.75, 0.25, 0.2604], ["Si", 0.5, 0.5, 0.2604], ["Si", 0.75, 0.75, 0.2604], ["Si", 0.125, 0.375, 0.217], ["Si", 0.375, 0.125, 0.217], ["Si", 0.125, 0.875, 0.217], ["Si", 0.375, 0.625, 0.217], ["Si", 0.625, 0.375, 0.217], ["Si", 0.875, 0.125, 0.217], ["Si", 0.625, 0.875, 0.217], ["Si", 0.875, 0.625, 0.217], ["Si", 0.0, 0.25, 0.1736], ["Si", 0.25, 0.0, 0.1736], ["Si", 0.0, 0.75, 0.1736], ["Si", 0.25, 0.5, 0.1736], ["Si", 0.5, 0.25, 0.1736], ["Si", 0.75, 0.0, 0.1736], ["Si", 0.5, 0.75, 0.1736], ["Si", 0.75, 0.5, 0.1736], ["Si", 0.125, 0.125, 0.1302], ["Si", 0.375, 0.375, 0.1302], ["Si", 0.125, 0.625, 0.1302], ["Si", 0.375, 0.875, 0.1302], ["Si", 0.625, 0.125, 0.1302], ["Si", 0.875, 0.375, 0.1302], ["Si", 0.625, 0.625, 0.1302], ["Si", 0.875, 0.875, 0.1302], ["Si", 0.9989, 0.002, 0.0854], ["Si", 0.2499, 0.2512, 0.0852], ["Si", 0.9976, 0.5051, 0.0864], ["Si", 0.2551, 0.7463, 0.0879], ["Si", 0.4976, 0.0019, 0.0871], ["Si", 0.7563, 0.2456, 0.0866], ["Si", 0.5007, 0.4994, 0.0858], ["Si", 0.7497, 0.7517, 0.085], ["Si", 0.1215, 0.38, 0.0434], ["Si", 0.379, 0.1275, 0.0413], ["Si", 0.1369, 0.8786, 0.0468], ["Si", 0.3798, 0.628, 0.0413], ["Si", 0.6328, 0.3743, 0.0451], ["Si", 0.8799, 0.1276, 0.0383], ["Si", 0.6207, 0.8788, 0.043], ["Si", 0.8807, 0.6348, 0.0396], ["Si", 0.9839, 0.2812, 0.9955], ["Si", 0.2733, 0.9771, 0.0004], ["Si", 0.0399, 0.7488, 0.9992], ["Si", 0.2261, 0.5259, 0.0014], ["Si", 0.5291, 0.2362, 0.0004], ["Si", 0.7245, 0.0215, 0.9996], ["Si", 0.4782, 0.7784, 0.9972], ["Si", 0.7706, 0.4807, 0.0006], ["O", 0.0868, 0.3734, 0.55], ["La", 0.2358, 0.9596, 0.5186], ["La", 0.6133, 0.727, 0.8248], ["La", 0.9359, 0.7784, 0.8315], ["La", 0.9238, 0.4159, 0.611], ["O", 0.7934, 0.3627, 0.5559], ["O", 0.4738, 0.3086, 0.9597], ["O", 0.2716, 0.4686, 0.9561], ["O", 0.6022, 0.4963, 0.8627], ["O", 0.0961, 0.5672, 0.6128], ["O", 0.2021, 0.2155, 0.4797], ["La", 0.8734, 0.8647, 0.5276], ["O", 0.1739, 0.1097, 0.8768], ["O", 0.2757, 0.0495, 0.6624], ["La", 0.1391, 0.5458, 0.8923], ["Hf", 0.1964, 0.8954, 0.6891], ["La", 0.5607, 0.8519, 0.7139], ["O", 0.0796, 0.8303, 0.5525], ["O", 0.2619, 0.5927, 0.7438], ["La", 0.1732, 0.5019, 0.6783], ["O", 0.2958, 0.9069, 0.7409], ["O", 0.5312, 0.7226, 0.951], ["O", 0.7584, 0.951, 0.9556], ["O", 0.1923, 0.0412, 0.9624], ["N", 0.405, 0.1198, 0.8027], ["La", 0.7674, 0.5229, 0.508], ["O", 0.9519, 0.9819, 0.8739], ["O", 0.0495, 0.2519, 0.9509], ["O", 0.7933, 0.0607, 0.5451], ["O", 0.1213, 0.2231, 0.7695], ["O", 0.2676, 0.7543, 0.4833], ["La", 0.4351, 0.0282, 0.6068], ["O", 0.9567, 0.1807, 0.6024], ["La", 0.403, 0.6493, 0.6114], ["O", 0.9534, 0.9486, 0.7786], ["N", 0.5965, 0.6769, 0.5743], ["O", 0.368, 0.3717, 0.4544], ["O", 0.3582, 0.6362, 0.8865], ["O", 0.7139, 0.7402, 0.4799], ["O", 0.8298, 0.8556, 0.6032], ["La", 0.0091, 0.7517, 0.6222], ["O", 0.0266, 0.3853, 0.8473], ["La", 0.2934, 0.3159, 0.5415], ["Hf", 0.3712, 0.8023, 0.9095], ["La", 0.1164, 0.5952, 0.5308], ["N", 0.2131, 0.8622, 0.88], ["O", 0.849, 0.2508, 0.7839], ["O", 0.9083, 0.6388, 0.5453], ["La", 0.7838, 0.0593, 0.6253], ["O", 0.6253, 0.1287, 0.9817], ["N", 0.4719, 0.8926, 0.8664], ["La", 0.6672, 0.1182, 0.7734], ["La", 0.1493, 0.4375, 0.788], ["O", 0.299, 0.3816, 0.8732], ["O", 0.7769, 0.7957, 0.7057], ["La", 0.497, 0.5093, 0.9275], ["N", 0.6189, 0.1222, 0.4556], ["N", 0.1233, 0.2972, 0.663], ["O", 0.9693, 0.4645, 0.4776], ["O", 0.5669, 0.6719, 0.6705], ["La", 0.7961, 0.7352, 0.9363], ["La", 0.6417, 0.1995, 0.5316], ["Hf", 0.6912, 0.7345, 0.6254], ["La", 0.9974, 0.1567, 0.828], ["N", 0.3681, 0.8733, 0.9762], ["O", 0.8769, 0.8702, 0.4448], ["O", 0.2101, 0.119, 0.5755], ["O", 0.3797, 0.8587, 0.5631], ["O", 0.7822, 0.2918, 0.475], ["O", 0.4806, 0.688, 0.7647], ["O", 0.044, 0.7906, 0.7026], ["La", 0.47, 0.3105, 0.8373], ["O", 0.4487, 0.9404, 0.4764], ["O", 0.1172, 0.619, 0.4458], ["O", 0.1276, 0.6324, 0.9827], ["O", 0.1278, 0.6382, 0.8237], ["O", 0.9243, 0.6203, 0.8887], ["O", 0.8058, 0.0681, 0.7069], ["La", 0.9665, 0.2303, 0.5179], ["O", 0.6161, 0.4573, 0.7312], ["O", 0.6101, 0.1739, 0.6131], ["O", 0.7064, 0.5366, 0.958], ["O", 0.644, 0.9091, 0.7779], ["Hf", 0.342, 0.0332, 0.8542], ["O", 0.5455, 0.5247, 0.479], ["La", 0.639, 0.028, 0.8935], ["O", 0.8356, 0.6163, 0.6416], ["Hf", 0.0936, 0.9645, 0.9119], ["O", 0.2579, 0.7731, 0.6504], ["O", 0.3763, 0.3834, 0.7689], ["O", 0.3221, 0.5371, 0.5543], ["Hf", 0.9074, 0.9165, 0.7196], ["O", 0.0196, 0.018, 0.483], ["La", 0.5947, 0.3223, 0.6698], ["La", 0.4911, 0.7373, 0.5091], ["O", 0.4298, 0.1431, 0.8924], ["O", 0.5303, 0.1673, 0.7141], ["La", 0.8042, 0.5719, 0.7216], ["O", 0.6006, 0.9076, 0.6394], ["O", 0.8033, 0.351, 0.6719], ["O", 0.8729, 0.3799, 0.985], ["O", 0.3973, 0.4699, 0.6742], ["Hf", 0.4446, 0.5242, 0.7337], ["La", 0.9513, 0.2511, 0.7174], ["La", 0.2627, 0.2476, 0.9322], ["O", 0.0336, 0.0093, 0.6725], ["Hf", 0.1178, 0.1407, 0.6309], ["O", 0.0057, 0.8232, 0.955], ["La", 0.3228, 0.1644, 0.7383], ["La", 0.2823, 0.7508, 0.7941], ["N", 0.803, 0.6279, 0.7992], ["La", 0.8176, 0.4588, 0.8442], ["O", 0.7419, 0.8209, 0.8737], ["O", 0.0074, 0.4661, 0.729], ["O", 0.4387, 0.1633, 0.5473], ["O", 0.6655, 0.1814, 0.8468]]}, "definitions": "The barrier for holes is the channel's valence edge less the insulator's, and that for electrons is the insulator's conduction edge less the channel's. By our own rule, the glass's valence edge passes over one filled level for every 20 anions, which in oxides usually puts it 0.2 to 0.7 eV under the highest, and with nitrogen can put it further. Its conduction edge passes over up to as many empty levels that are spread over fewer than ten atoms.", "run_times": ["r²SCAN and HSE06 on the channel's crystal in our DFT code (8 atoms): 26 s on 16 vCPUs (Intel Xeon).", "melt, quench and vibrations of the glass with PET-MAD, 6 runs (91 atoms): 1,690 to 2,629 s each on 4 vCPUs (AMD EPYC).", "r²SCAN relaxation of the glass in our DFT code, 6 runs (91 atoms): 607 to 926 s each on 16 vCPUs (AMD EPYC, Intel Xeon).", "levels of the glass in our DFT code, once with HSE06 and twice with dielectric-dependent PBE0, 6 runs (91 atoms): 350 to 591 s each on 16 vCPUs (AMD EPYC, Intel Xeon).", "melt and quench of the insulator on the channel with PET-MAD, 10 runs (204 atoms): 463 to 1,085 s each on 16 vCPUs (AMD EPYC, Intel Xeon).", "r²SCAN relaxation of the stack in our DFT code, 10 runs (204 atoms): 148 to 405 s each on 16 vCPUs (AMD EPYC, Intel Xeon)."]}